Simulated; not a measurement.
{"formula": "Sc2RhIrAl4", "space_group": "Amm2", "property": "orbital make-up of the electronic states", "method": {"name": "r²SCAN, with Löwdin's projections of the states", "program": "our DFT code", "known_error": "In our tests on 61 crystals, our DFT code and VASP agreed within 0.05 eV on a centre and 1 point on a share nine times in ten, but another choice of orbitals often changes a share by 10 to 60% of itself, and typically moves a centre by 0.1 eV, or by 0.3 for an early metal's d and 0.7 for a metal's p."}, "notes": ["Our DFT code projects the states on free atoms' orbitals, made orthogonal by Löwdin's method, and our own script averages over energy, so counts and shares are approximate.", "A shell's centre is the mean energy of the middle 80% of its filled states, over all its element's atoms, and its marks are the means around their 10% and 90% points. Its count includes its share of the bonds, so a formally empty shell has one too.", "Energies are from the Fermi level, and states are counted down to −12 eV, or −17 for Sc 3d and Al 3p. A shell may have gaps between its marks, so its centre is a mean and needn't be a level. Weight in a distant band can pull a mark far out, and the centre too.", "Densities of states are of both spins, and are converged to about 5%, except beside narrow peaks and in dips. Those at the Fermi level are averaged over about 0.1 eV, so beside a steep edge they take in its tail.", "The rest of the states lies in shells that aren't named, such as most elements' outer s, or in no orbital, as between the atoms. Most metals' empty p shells aren't projected on, so their neighbours' counts and shares take in part of that weight.", "The d shell of Sc is wide enough to take in part of the neighbours' states, so its weight in the filled states and at the Fermi level can be too high.", "These states are calculated without spin–orbit coupling, which would split Ir 5d."], "structure": {"cell": {"a": 6.979, "b": 4.119, "c": 9.525}, "sites": [["Sc", "2a", 0, 0, 0], ["Sc", "2b", 0.5, 0, 0.1387], ["Rh", "2a", 0, 0, 0.2789], ["Ir", "2b", 0.5, 0, 0.8559], ["Al", "4c", 0.1964, 0, 0.714], ["Al", "4c", 0.3022, 0, 0.4216]], "relaxed_in": "r²SCAN", "starting_structure": "a calculated one from the Open Quantum Materials Database"}, "values": {"filled_shells": {"Sc 3d": {"electrons_per_atom": 1.7, "centre_eV": -2.14, "lower_mark_eV": -5.3, "upper_mark_eV": -0.2}, "Rh 4d": {"electrons_per_atom": 8.5, "centre_eV": -2.93, "lower_mark_eV": -4.6, "upper_mark_eV": -1.4}, "Ir 5d": {"electrons_per_atom": 8.2, "centre_eV": -3.12, "lower_mark_eV": -4.9, "upper_mark_eV": -1.4}, "Al 3p": {"electrons_per_atom": 2.3, "centre_eV": -3.18, "lower_mark_eV": -6.7, "upper_mark_eV": -0.5}}, "states_at_the_fermi_level_per_eV_per_atom": 0.58, "mean_states_per_eV_per_atom_in_ranges_from_the_fermi_level": {"−1.5 to 0 eV": 0.56, "−0.3 to 0 eV": 0.55, "0 to 0.3 eV": 0.55, "0 to 1.5 eV": 0.42}, "shares_at_the_fermi_level_percent": {"Sc 3d": 37, "Al 3p": 36, "Ir 5d": 8, "Rh 4d": 7, "the rest": 12}, "states_at_the_fermi_level_per_eV_per_atom_of_its_element": {"Sc 3d": 0.86, "Rh 4d": 0.34, "Ir 5d": 0.36, "Al 3p": 0.41}}, "ground_state": {"method": "r²SCAN", "program": "our DFT code", "energy_above_hull_meV_per_atom": 70, "magnetic_order": "none"}, "notes_on_the_results": {"notes": ["Within 1.5 eV of the Fermi level the density of states, per eV and atom and averaged over about 0.1 eV, is highest (0.78) at the upper end of that range. Within 1.5 eV of the Fermi level it is lowest (0.27) at +0.85 eV."]}, "run_times": {"this_property": ["Our DFT code, r²SCAN single point with density of states (8 atoms, 405 k-points, 2,890-point k-mesh for the density of states): 32 s on 16 vCPUs (AMD EPYC)."]}}